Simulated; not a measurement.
{"material": "amorphous P₁₅Si₅Te₅₀S₃₀", "nominal_atomic_percent": {"P": 15.0, "S": 30.0, "Si": 5.0, "Te": 50.0}, "how_its_cells_were_made": "A learned potential (a NEP) cooled 6 melts of about 100 atoms (starting temperature 1200 K) at 0.7 K/ps, under 0.3 GPa, and another, PET-MAD, annealed them. VASP, in r²SCAN+rVV10 without spin, then relaxed each glass's atoms and volume at 0 K. The melts were cooled under a load, which was chosen to bring six trial glasses near their measured densities. So fast a quench leaves more disorder than a real glass has, and the composition may really crystallise or unmix.", "caution": "Some of these results are doubtful; see the notes after them.", "cell": "Number 1 of 6. One cell's values scatter about the glass's.", "atoms_in_the_cell": {"P": 14, "S": 29, "Si": 5, "Te": 48}, "structure": {"method": "A learned potential's quench, last relaxed in r²SCAN+rVV10 by our DFT code.", "cubic_cell_side_angstrom": 14.394, "positions_angstrom": {"P": [[7.06, 10.9, 1.85], [12.07, 4.77, 1.19], [12.31, 2.49, 1.03], [4.73, 10.98, 13.86], [2.72, 4.57, 2.14], [5.11, 9.92, 1.36], [5.12, 3.69, 6.69], [5.78, 9.8, 12.22], [5.17, 8.45, 7.88], [14.32, 5.9, 2.76], [6.56, 13.04, 1.31], [4.25, 0.99, 7.69], [13.29, 0.54, 6.54], [2.5, 11.11, 13.61]], "S": [[3.71, 10.77, 2.74], [13.97, 2.11, 2.31], [1.33, 4.68, 3.77], [12.44, 5.28, 3.36], [2.33, 1.58, 8.48], [3.11, 14.25, 11.82], [5.36, 2.63, 8.55], [4.69, 8.17, 11.98], [6.85, 11.04, 3.92], [5.71, 12.85, 13.77], [5.98, 11.13, 10.76], [14.17, 5.33, 0.74], [0.01, 13.36, 11.9], [0.36, 7.79, 2.98], [13.63, 0.42, 8.72], [3.84, 9.59, 6.79], [2.39, 10.73, 11.52], [8.11, 14.27, 1.25], [2.97, 2.45, 1.87], [13.93, 2.47, 5.97], [0.72, 2.2, 13.32], [5.23, 13.86, 2.65], [11.54, 13.94, 14.03], [7.49, 9.5, 13.32], [1.94, 12.44, 8.87], [0.72, 13.89, 6.03], [4.37, 12.74, 5.75], [1.66, 14.04, 0.69], [4.21, 1.97, 5.77]], "Si": [[1.85, 12.73, 10.98], [1.17, 14.26, 8.08], [4.96, 12.11, 3.92], [1.18, 1.71, 0.95], [1.37, 0.18, 13.03]], "Te": [[10.73, 0.55, 10.57], [7.14, 14.04, 6.0], [8.15, 9.28, 9.53], [11.56, 4.79, 12.69], [7.86, 2.85, 5.55], [7.72, 6.42, 13.36], [10.56, 1.83, 2.67], [10.77, 7.61, 12.27], [12.99, 7.0, 6.31], [4.82, 4.89, 3.53], [7.05, 5.6, 8.68], [8.93, 3.87, 13.34], [9.21, 5.13, 4.91], [8.42, 1.53, 9.37], [2.82, 3.97, 10.95], [9.39, 0.15, 13.0], [3.94, 6.64, 9.15], [2.21, 8.36, 5.35], [10.92, 11.65, 0.23], [13.37, 8.49, 12.27], [4.33, 7.59, 3.62], [9.69, 0.86, 6.45], [10.53, 11.68, 7.06], [8.36, 7.22, 1.59], [13.74, 9.67, 6.54], [9.86, 5.52, 8.83], [12.09, 3.76, 7.0], [13.43, 4.3, 9.46], [9.19, 4.29, 2.15], [6.59, 7.04, 6.3], [13.56, 9.53, 9.54], [10.92, 8.47, 1.15], [12.55, 13.29, 3.41], [10.22, 11.69, 4.01], [0.91, 5.85, 11.67], [1.87, 8.98, 0.26], [3.02, 5.09, 7.07], [6.59, 0.93, 11.41], [11.64, 11.78, 10.01], [0.21, 6.68, 8.68], [10.15, 8.15, 7.94], [7.81, 11.82, 7.67], [4.86, 4.81, 12.67], [11.17, 9.13, 3.88], [13.59, 10.45, 0.39], [5.87, 2.46, 13.66], [14.37, 11.4, 3.0], [9.65, 10.58, 11.64]]}}, "density": {"method": "The volume that VASP's r²SCAN+rVV10 gave after the learned potential's quench.", "known_error": "It was about 4% under the measured density in 32 chalcogenide glasses and films.", "g_per_cm3": 4.25}, "thermal_conductivity": {"method": "Calculated by the harmonic theory of Allen and Feldman, in r²SCAN+rVV10 without spin, by our plane-wave PAW DFT code. That relaxed the cell's atoms again at its volume, to 0.003 eV/Å, and found its force constants by perturbation theory, at 300 eV and Γ. They were interpolated to 4×4×4 wavevectors. The long-ranged forces of the Born charges are left out in this cell, where the filled and empty levels at that k-point, which may be a defect's, lie within 0.5 eV, and the levels there are smeared by 0.05 eV. A mode's diffusivity sums its couplings to the others by the heat flux, and we gave that sum's delta function a Gaussian's standard deviation of 0.43 meV, which is four spacings of the lower half of the modes. The modes have Bose–Einstein statistics, and the structure is frozen at every temperature. Anharmonicity, the long free paths of sound waves, any electrons' heat and a film's interfaces are left out.", "known_error": "It usually reads low, and it failed its check on changes. For about 35 chalcogenide glasses and films at room temperature, it gave a median of about 0.75 of the measured value, and 0.6 to 1.15 for eight in ten. Most bulk selenides read about 0.7, as did Ge₂Sb₂Te₅, the best-measured film, while one laboratory's films and two Te-rich glasses mostly read high. It followed the changes among bulk Ge–Ga–Se glasses, but among like tellurides it did worse than assuming none. Other temperatures are unchecked, and many such glasses soften or crystallise below 600 K.", "at_300_k_w_per_m_k": 0.136, "along_x_y_and_z_at_300_k_w_per_m_k": [0.136, 0.128, 0.144], "by_temperature_w_per_m_k": {"100 K": 0.126, "150 K": 0.132, "200 K": 0.134, "250 K": 0.135, "300 K": 0.136, "400 K": 0.137, "500 K": 0.137, "600 K": 0.137}}, "notes_on_the_results": {"caution": ["Some or all of this glass's cells have partly unmixed, into domains about as wide as a cell. So the values can depend on the cell's size, and needn't be a uniform glass's. "]}, "run_times": ["r²SCAN+rVV10 relaxation, perturbation theory and Allen–Feldman sums in our DFT code (96 atoms): 719 s on 16 vCPUs (AMD EPYC)."]}